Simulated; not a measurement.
{"formula": "YOF", "space_group": "P4/nmm", "property": "surface energy and band edges", "of": {"face": "(1 0 0)", "termination": "YOF, with YOF at 1.92 Å beneath it as cut"}, "method": {"name": "r²SCAN on a slab, with HSE06 for the band edges that are marked so", "program": "dft", "known_error": "In our tests on ten faces, ionisation energies were on average 0.4 eV off in HSE06 and 0.8 in r²SCAN, and up to 1.1 and 1.7 too low (MgO), and seven faces' affinities 0.3 and 0.4 eV off on average, and up to 0.9 and 1.2; the surface energy is untested."}, "notes": ["The band edges are the crystal's own, and leave out the face's states in the gap.", "The cut breaks 9.6 Y–F (2.48 Å) and 9.6 Y–O (2.24 Å) bonds per nm², for the two new faces together.", "The slab is bare and stoichiometric. A learned potential (PET-OMat) chose its cut and starting positions, from which r²SCAN relaxed it, with its middle held. A reconstruction may have been missed.", "The remaining notes are on the crystal's structure and ground state.", "A real form can lie above another if it is made at high pressure or temperature. DFT can also misrank two forms, as r²SCAN puts rutile above anatase, and hcp Co above bcc.", "The gap in r²SCAN is typically 20 to 30% too narrow, by our tests."], "caution": "Some of these results are doubtful; see the notes after them.", "values": {"surface_energy_J_per_m2": 1.17, "ionisation_energy_eV": 5.33, "electron_affinity_eV": -0.26, "ionisation_energy_hse06_eV": 6.03, "electron_affinity_hse06_eV": -0.61, "gap_at_face_eV": 4.35, "filled_surface_states_above_valence_top_eV": 0.18, "empty_surface_states_below_conduction_bottom_eV": 1.06, "tensile_surface_stress_averaged_over_directions_N_per_m": 1.1, "outer_atoms_move_out_from_slab_middle_A": {"Y": -0.18, "O": 0.04, "F": -0.09}}, "structure": {"origin_choice": 2, "cell": {"a": 3.833, "c": 5.45}, "sites": [["Y", "2c", 0.25, 0.25, 0.2113], ["O", "2a", 0.75, 0.25, 0], ["F", "2b", 0.75, 0.25, 0.5]], "relaxed_in": "r²SCAN", "starting_structure": "a calculated one from the Materials Project", "slab": {"atoms": 36, "thickness_A": 23.0, "surface_cell": {"a": 3.83, "b": 5.45, "gamma": 90.0}}}, "ground_state": {"method": "r²SCAN", "program": "dft", "energy_above_hull_meV_per_atom": 17, "magnetic_order": "none"}, "notes_on_the_results": {"notes": ["The lowest of the face's empty states lies only 0.81 eV under the vacuum level, and so may reach well outside the face.", "Another cut of this face gives 1.05 J/m².", "The remaining notes are on the crystal's structure and ground state.", "The crystal lies 17 meV per atom above another structure of this formula, a measured one (COD 2106385) in space group R-3m."]}, "run_times": {"this_property": ["The learned potential PET-OMat, first guess at the structure, which DFT may not use (6 atoms): 9 s on 4 vCPUs (Intel Xeon).", "The learned potential PET-OMat, screening and relaxations of candidate slabs, 3 runs (at most 128 atoms): from 34 s (1 face) to 4.6 min (12 faces) on 16 vCPUs (AMD EPYC), summing to 6.1 min.", "r²SCAN relaxation in a fixed cell, 8 runs (cell with vacuum): from 7 s (18 atoms, 25 k-points, 4 steps) to 43 s (72 atoms, 10 k-points, 6 steps) on 16 vCPUs, summing to 2.1 min.", "r²SCAN single point, 5 runs (cell with vacuum): from 8 s (36 atoms, 24 k-points) to 38 s (72 atoms, 12 k-points) on 16 vCPUs (AMD EPYC), summing to 88 s.", "r²SCAN single point, 11 runs: from 4 s (6 atoms, 168 k-points) to 39 s (48 atoms, 8 k-points, cell with vacuum) on 4 vCPUs (AMD EPYC), summing to 2.4 min.", "r²SCAN single point with band energies, 4 runs (cell with vacuum): from 13 s (24 atoms, 36 k-points, bands at 39 k-points) to 75 s (72 atoms, 12 k-points, bands at 21 k-points) on 16 vCPUs (AMD EPYC), summing to 2.2 min.", "r²SCAN single point with band energies, 2 runs (6 atoms, bands at 1 k-point): 4 s (64 k-points) and 4 s (108 k-points) on 4 vCPUs (AMD EPYC).", "HSE06 single point with band energies (6 atoms, 64 k-points, bands at 4 k-points): 8 s on 16 vCPUs (AMD EPYC).", "HSE06 single point, 4 runs (cell with vacuum): from 56 s (18 atoms, 16 k-points) to 12 min (48 atoms, 8 k-points) on 16 vCPUs (AMD EPYC), summing to 18 min.", "Together these used 8.3 vCPU-hours.", "These runs were for 4 cuts of its faces together."]}}